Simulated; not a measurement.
{"formula": "Ca3In2As4", "space_group": "Pnnm", "property": "refractive index and optical absorption", "method": {"name": "r²SCAN+rVV10 by independent particles, moved to HSE06's gap, without excitons, local fields, phonons or spin–orbit coupling", "program": "dft", "known_error": "In our tests on 54 crystals with direct gaps over 1.2 eV, it missed the refractive index measured below the gap by 3% on average, while Abbe numbers were about a quarter too high, and absorption near the edge was often only half the measured."}, "caution": "Some of these results are doubtful; see the notes after them.", "structure": {"cell": {"a": 6.606, "b": 16.095, "c": 4.314}, "sites": [["Ca", "2a", 0, 0, 0], ["Ca", "4g", 0.2779, 0.1954, 0], ["In", "4g", 0.14, 0.4117, 0], ["As", "4g", 0.2289, 0.827, 0], ["As", "4g", 0.2576, 0.5708, 0]], "relaxed_in": "r²SCAN+rVV10", "starting_structure": "a calculated one from the Materials Project"}, "values": {"refractive_index_at_long_wavelengths": 3.22, "electronic_permittivity": 10.4, "refractive_index_at_589_nm": 3.71, "refractive_index_at_589_nm_by_polarisation": {"along a": 3.55, "along b": 3.86, "along c": 3.71}, "birefringence_at_long_wavelengths": 0.115, "birefringence_at_589_nm": 0.315, "abbe_number": null, "onset_of_direct_absorption_at_1_per_μm_eV": 1.06, "onset_above_band_gap_eV": 0.18, "onset_of_direct_absorption_at_10_per_μm_eV": 2.41, "direct_absorption_at_589_nm_per_μm": 5.1, "efficiency_of_an_ideal_solar_cell_0.5_μm_thick_by_direct_absorption_percent": 25.0}, "ground_state": {"method": "r²SCAN+rVV10", "program": "dft", "energy_above_hull_meV_per_atom": 0, "magnetic_order": "none"}, "notes_on_the_results": {"notes": ["Every transition is moved up by 0.21 eV, which makes the least direct gap 0.88 eV, as in HSE06. That is also its band gap.", "The transition across r²SCAN+rVV10's least direct gap, at Γ, is allowed: its Kane energy 2|p|²/m is 2.42 eV, as a mean over polarisations (7.2 along a, 0.00 along b and 0.00 along c).", "Some polarisation reaches 1 per μm at 0.92 eV, and at 1.16 eV all of them do, a spread of 0.24 eV. By axis, it is first reached at 0.92 eV along a, 1.08 eV along b and 1.16 eV along c.", "Up to 8 eV, the mean ε₂, smoothed, has a peak of 18 at 3.7 eV.", "Light of 589 nm lies above the direct gap, so the index there is the real part of a complex one, which we haven't tested and which can change fast with the wavelength. The mean index rises by 0.5120 from 656 to 486 nm, for an Abbe number of 5.3, which doesn't count, since the crystal absorbs at or near those wavelengths.", "Sunlight (AM1.5G) offers 52.1 mA/cm² above the band gap of 0.88 eV, of which a film 500 nm thick on a mirror, with no reflection at its front, absorbs 46.2. With only the radiative loss of a perfect absorber with that gap, a film's efficiency would be 25.0%.", "Spin–orbit coupling, which is left out, narrows the band gap by 0.05 eV, and may move the onsets by as much.", "The onsets share the error of HSE06's gap. In our tests on 27 semiconductors to which it gave under 1 eV, HSE06 missed the measured gap by 0.2 eV on average.", "The remaining notes are on the crystal's structure and ground state.", "Learned potentials relaxed some other structures of this formula and put them higher, and DFT didn't calculate them, so one may still be lower.", "At its size, the gap in r²SCAN+rVV10 is typically 20 to 40% too narrow, by our tests, and can be under half the real one."]}, "run_times": {"this_property": ["HSE06 single point with band energies (18 atoms, 32 k-points, bands at 1 k-point): 25 s on 32 vCPUs (AMD EPYC).", "r²SCAN+rVV10 single point with independent-particle optics, 2 runs (18 atoms, 80 k-points): 23 s (1 k-point for the optics, 58 empty bands) and 7.7 min (114 empty bands) on 16 vCPUs.", "Together these used 2.4 vCPU-hours."]}}